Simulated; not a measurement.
{"formula": "Sr2MgZn4Sn3", "space_group": "P-4m2", "property": "surface energy and work function", "of": {"face": "(0 0 1)", "terminations": ["Sr, with Sn at 1.25 Å beneath it as cut", "Zn, with MgSn at 1.62 Å beneath it as cut"]}, "method": {"name": "r²SCAN on a slab", "program": "dft", "known_error": "In our r²SCAN tests, work functions were 0.2 eV too low on average and up to 0.7 (37 faces of 16 crystals), and five elements' mean surface energies within 21% of measurement; compounds' are untested."}, "notes": ["The surface stress is rough: in our test on one face of a metal, it went from 0.8 to 1.9 N/m with the mesh and the thickness.", "The cut breaks 19.6 Sr–Zn (3.48 Å), 9.8 Sr–Mg (3.77 Å), 9.8 Sr–Sn (3.77 Å) and 4.9 Zn–Sn (2.65 Å) bonds per nm², for the two new faces together.", "The slab's two sides differ, so its energy and stress are their means, and any pair of numbers is in the order of the terminations.", "The slab is bare and stoichiometric. A learned potential (PET-OMat) chose its cut and starting positions, from which r²SCAN relaxed it, with its middle held. A reconstruction may have been missed, and no other thickness was tried.", "The values leave out spin–orbit coupling."], "structure": {"cell": {"a": 4.515, "c": 11.637}, "sites": [["Sr", "2g", 0, 0.5, 0.2596], ["Mg", "1a", 0, 0, 0], ["Zn", "1c", 0.5, 0.5, 0.5], ["Zn", "1d", 0, 0, 0.5], ["Zn", "2g", 0, 0.5, 0.8605], ["Sn", "1b", 0.5, 0.5, 0], ["Sn", "2g", 0, 0.5, 0.6331]], "relaxed_in": "r²SCAN", "starting_structure": "a calculated one from the Alexandria database", "slab": {"atoms": 10, "thickness_A": 11.6, "surface_cell": {"a": 4.51, "b": 4.51, "gamma": 90.0}}}, "values": {"mean_surface_energy_J_per_m2": 0.84, "work_function_eV": [2.21, 3.87], "mean_tensile_surface_stress_averaged_over_directions_N_per_m": -0.7, "outer_atoms_move_out_from_slab_middle_A": [{"Sr": -0.38}, {"Zn": -0.2}]}, "ground_state": {"method": "r²SCAN", "program": "dft", "energy_above_hull_meV_per_atom": 42, "magnetic_order": "none"}, "notes_on_the_results": {"notes": ["Another cut of this face gives 0.93 J/m², as the mean of its two sides."]}, "run_times": {"this_property": ["The learned potential PET-OMat, first guess at the structure, which DFT may not use (10 atoms): 7 s on 4 vCPUs (Intel Xeon).", "The learned potential PET-OMat, screening and relaxations of candidate slabs, 3 runs (at most 112 atoms): from 29 s (1 face) to 4.7 min (13 faces) on 16 vCPUs (AMD EPYC), summing to 5.8 min.", "r²SCAN relaxation in a fixed cell, 4 runs (cell with vacuum): from 29 s (10 atoms, 64 k-points, 5 steps) to 93 s (30 atoms, 32 k-points, 5 steps) on 16 vCPUs, summing to 4.5 min.", "r²SCAN single point, 7 runs: from 14 s (10 atoms, 864 k-points) to 2.0 min (40 atoms, 45 k-points, cell with vacuum) on 16 vCPUs (Intel Xeon), summing to 7.6 min.", "r²SCAN single point (10 atoms, 144 k-points, cell with vacuum): 1.8 min on 4 vCPUs (Intel Xeon).", "Together these used 4.9 vCPU-hours.", "These runs were for 4 cuts of its faces together."]}}